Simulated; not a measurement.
{"formula": "YCm4N5", "space_group": "I4/m", "property": "relaxed structure and formation energy", "method": {"name": "r²SCAN", "program": "dft", "known_error": "On compounds of Pa to Cm in our tests, with or without rVV10, it missed over 50 measured formation enthalpies by 0.07 to 0.08 eV per atom and 147 volumes by 2.2% on average."}, "notes": ["DFT took every step of the relaxation. No distortion of lower symmetry was looked for, except any that an order of spins or orbitals brings, so the crystal may be unstable against one.", "The values with spin–orbit coupling rest on a further run, with no atom moved and the spins started along c. All the others leave it out. With Pa to Cm we haven't tested the coupling's effect on the formation energy against measurement, and it can differ much between functionals and between programs.", "The hull is built from a list of measured and predicted phases of these elements, in the same method. Most of those were relaxed by a learned potential and then loosely by DFT, which in a few left the potential's cell as it was.", "In our tests the cohesive energies of 22 transition metals missed by 0.4 eV per atom on average, and a compound carries its elements' errors in proportion.", "In our tests the cohesive energies of Th to Cm missed by up to 1 eV per atom.", "The density takes Cm's mass number as 247.", "The states at the Fermi level are averaged over about 0.1 eV.", "A label such as N1 counts that element's sites, in the structure's order.", "Our list of phases has no other structure of this formula, so none was compared.", "Nearly all the compounds of Cm from which the hull is built are copies of like elements' compounds, so a missing competing phase is likelier than usual.", "Curium has no stable isotope, so this crystal is radioactive.", "r²SCAN can choose the wrong magnetic order in a metal."], "values": {"formation_energy_eV_per_atom": -1.642, "energy_above_hull_meV_per_atom": 8, "cohesive_energy_eV_per_atom": 5.96, "band_gap_eV": 0.0, "states_at_fermi_level_per_eV_per_atom": 0.08, "unenhanced_sommerfeld_coefficient_mJ_per_K2_per_mol_of_atoms": 0.19, "density_g_per_cm3": 12.13, "volume_Å3_per_atom": 15.71, "magnetic_order": "ferromagnetic", "kind_of_order_is_decided_in_this_method": true, "net_moment_μB_per_formula_unit": 27.99, "formation_energy_with_spin_orbit_eV_per_atom": -1.647, "band_gap_with_spin_orbit_eV": 0.0, "states_at_fermi_level_with_spin_orbit_per_eV_per_atom": 0.1, "dimensions_of_bonding": 3, "is_polar": false, "nearest_neighbours_Å": {"Y–N": 2.47, "Cm–N": 2.5}, "neighbours": {"Y": "6 N (4 at 2.47 and 2 at 2.50 Å) [YN₆ octahedron]", "Cm": "6 N (4 at 2.50, 1 at 2.51 and 1 at 2.55 Å) [CmN₆ octahedron]", "N1": "4 Cm at 2.50 Å and 2 Y at 2.50 Å", "N2": "1 Y at 2.47 Å and 5 Cm (3 at 2.50, 1 at 2.51 and 1 at 2.55 Å)"}, "shortest_distances_of_other_pairs_Å": {"Cm–Cm": 3.53, "Y–Cm": 3.54}, "lowest_mixture_of_other_formulas": [{"formula": "CmN", "space_group": "Fm-3m", "share_of_atoms": 0.8, "formation_energy_eV_per_atom": -1.573, "structure_is_by_analogy": true}, {"formula": "YN", "space_group": "Fm-3m", "share_of_atoms": 0.2, "formation_energy_eV_per_atom": -1.959, "structure_is_from": "the Materials Project"}], "energy_above_that_mixture_meV_per_atom": 8}, "structure": {"cell": {"a": 7.92, "c": 5.008}, "sites": [["Y", "2a", 0, 0, 0], ["Cm", "8h", 0.2009, 0.3995, 0], ["N", "2b", 0, 0, 0.5], ["N", "8h", 0.099, 0.7045, 0]], "relaxed_in": "r²SCAN", "before_relaxation": {"source": "a guess, made by putting other elements into another crystal's structure, with its cell estimated from like compounds, by learned potentials and a fit to DFT's volumes", "space_group": "I4/m", "cell": {"a": 7.849, "c": 4.971}, "sites": [["Y", "2a", 0, 0, 0], ["Cm", "8h", 0.2004, 0.4004, 0], ["N", "2b", 0, 0, 0.5], ["N", "8h", 0.1009, 0.7, 0]]}}, "notes_on_the_results": {"notes": ["Through its 6 N, Y shares edges with 12 Cm, and corners with 2 Y (Y–N–Y 180°) and 4 Cm. Through its 6 N, Cm shares edges with 3 Y and 9 Cm, and corners with 1 Y and 5 Cm (Cm–N–Cm 178 to 180°).", "The formation energy is relative to hcp Y (ferromagnetic in r²SCAN, unlike the real metal; the moments lower that metal by about 40 meV per Y atom), antiferromagnetic distorted double hcp Cm and N₂ molecules.", "The relaxed crystal is itself among the listed phases, one built by analogy with a form of YPu₄N₅.", "It has no gap, as the valence and conduction bands overlap, by at least 0.67 eV.", "With spin–orbit coupling it has no gap, as the valence and conduction bands, of both spins together, overlap by at least 0.68 eV. Without it there is none, as they overlap by at least 0.67 eV. The two overlaps come from different k-points, so a change in them needn't all be the coupling's."]}, "run_times": {"relaxation_and_ground_state": ["r²SCAN single point, 2 runs (10 atoms, spin-polarised): 16 s (81 k-points) and 24 s (256 k-points, light settings) on 4 vCPUs (AMD EPYC).", "r²SCAN single point, 14 runs (spin-polarised): from 11 s (20 atoms, 128 k-points, light settings) to 2.4 min (40 atoms, 192 k-points) on 16 vCPUs, summing to 9.1 min.", "r²SCAN relaxation, 3 runs (spin-polarised): from 48 s (20 atoms, 128 k-points, 5 steps) to 7.1 min (40 atoms, 64 k-points, 7 steps) on 16 vCPUs (AMD EPYC), summing to 9.0 min.", "r²SCAN single point with band energies, 7 runs (10 atoms, 768 k-points, spin-polarised): from 35 s (bands at 9 k-points) to 75 s (bands at 194 k-points) on 16 vCPUs, summing to 5.9 min.", "r²SCAN single point with density of states (10 atoms, 6×6×6 k-mesh, 12×12×12 k-mesh for the density of states, spin-polarised): 30 s on 16 vCPUs (AMD EPYC).", "r²SCAN+SOC single point with density of states (10 atoms, 6×6×6 k-mesh, 12×12×12 k-mesh for the density of states): 3.1 min on 16 vCPUs (AMD EPYC).", "r²SCAN+SOC single point with band energies (10 atoms, 6×6×6 k-mesh, bands at 15 k-points): 78 s on 16 vCPUs (AMD EPYC).", "Together these used 7.8 vCPU-hours."]}}